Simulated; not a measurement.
{"material": "amorphous SiO₂/largely crystalline HfO₂ with an oxide layer of 75% Ba and 25% Nb", "family": "dipole layers between amorphous silica and largely crystalline hafnia", "design": {"dopant": "Nb", "codopant": "Ba", "share": 75}, "added_cations_1e14_per_cm2": {"Ba": 5.44, "Nb": 1.81}, "method": "Learned potentials made this structure. NEP89 quenched the two films, and PET-MAD relaxed them, and then, with every mass set to 25 u, melted the middle of the stack at 5000 K, held it at 3200 K for 4.5 ps, cooled it to 1400 K in 9 ps and then to 100 K, and relaxed it. r²SCAN at 500 eV (PAW, Γ point, dipole correction) then relaxed it for up to 12 steps, towards 0.12 eV/Å. Atoms tagged 0 stayed where the potentials put them, and those tagged 2 moved as one body. The undoped stacks' and crystalline oxides' values were calculated beforehand in the DFT code, with the same PAW files. A threshold shift is the vacuum step of a blank, which is the same stack with a layer of HfO₂, less this stack's.", "check_against_measurements": "This method missed its check: for six elements, differences between mean shifts were 0.32 V off, where 0.25 was allowed and predicting no change gives 0.44. That supports a large change's direction, and not its size. The other quantities are unchecked. No measured shift was compared for Ba. No measured shift was compared for Nb.", "limits": "There is no silicon channel, gate metal or fixed charge, and the layer was put at the interface by hand. The potentials have no explicit long-range electrostatics. PET-MAD's energies favour large dipoles more than r²SCAN's do, so it probably exaggerates differences between layers. The slab's free faces can set its gap. The melt's height is fixed by an assumed volume for each oxide, which the added thickness mostly repeats.", "note": "This is one small glass. Its step scatters from glass to glass by 0.6 to 1.2 V, depending on the layer, so only the mean of many is a prediction. A state's shares are as the DFT code divides it among the atoms, and another division would give other shares.", "zero_of_the_shifts": "The blank only adds HfO₂ to HfO₂, which should shift nothing, yet its vacuum step lies 0.26 ± 0.05 V from that of the stack with no layer, for an unknown cause. So the zero of these shifts is unsure by about that much, and those from the blank were mostly more negative than the measured ones.", "threshold_shift_of_all_cells_V": {"mean": -1.18, "standard_error": 0.075, "cells": 127, "mean_from_the_stack_with_no_layer": -0.92}, "r2SCAN": {"vacuum_step_hafnia_less_silica_eV": 0.527, "slab_gap_eV": 3.499, "highest_filled_state_shares": {"O": 0.93, "Si": 0.0, "Hf": 0.04, "Ba": 0.03, "Nb": 0.0}, "lowest_empty_state_shares": {"O": 0.69, "Si": 0.27, "Hf": 0.0, "Ba": 0.04, "Nb": 0.0}, "threshold_shift_V": -1.955, "largest_force_left_eV_per_angstrom": 0.1, "dopants": {"Ba": {"effective_coordination_number": 5.03, "oxygen_bond_angstrom": 2.692, "share_of_its_oxygens_on_Si": 0.42, "share_of_its_oxygens_on_Hf": 0.5}, "Nb": {"effective_coordination_number": 4.29, "oxygen_bond_angstrom": 1.923, "share_of_its_oxygens_on_Si": 0.2, "share_of_its_oxygens_on_Hf": 0.5}}, "Si_O_Si_bridges": 45, "oxygens_on_one_Si": 6, "O_O_bonds": 0}, "structure_from_the_learned_potentials": {"cell_angstrom": [10.5, 10.5, 30.0], "elements": "O Si Si Si O O O Si O O O Si Si O Si O Si Si Si O Si O O Si O O O Si Si O O O O O Si O O Si O O Si O O O O Si O O Si O O O O Si O Si O O O Si Si O O Si O O O O O O O O O O O O O O O Hf O O O Hf O O O Hf O O Hf O Hf O O O O Hf O O O Hf O O Hf O O Hf Hf Hf O O O Hf O Hf O O O O O Hf Hf Hf Hf O O O Hf Hf O O Hf O O O Hf Hf Hf O Hf O O O O Ba O O O Nb O O Ba O Ba O Ba O Ba Ba O O Nb", "tags": "0011110000011011100100011010011000111010011111001101010011111000110111101221211111121212122121112112222112212112212122121212211112221222112122211111111111111111111", "positions_angstrom": [[3.377, 3.662, 6.006], [4.443, 4.417, 6.99], [7.199, 6.603, 9.15], [3.252, 10.181, 12.301], [8.687, 1.115, 14.707], [2.24, 8.886, 12.173], [4.053, 10.207, 8.455], [3.452, 9.07, 7.452], [10.32, 10.194, 5.82], [0.429, 7.787, 7.103], [9.6, 4.135, 7.318], [1.675, 7.739, 15.792], [4.782, 0.337, 9.734], [0.727, 4.237, 5.363], [4.21, 5.244, 12.33], [4.313, 1.854, 9.93], [10.297, 6.996, 13.42], [1.226, 7.245, 8.452], [0.24, 4.218, 8.436], [3.452, 6.541, 11.635], [5.361, 7.169, 6.935], [0.87, 9.965, 8.275], [9.397, 2.346, 5.329], [8.326, 8.182, 11.48], [0.731, 1.162, 10.156], [4.699, 8.564, 6.548], [8.237, 1.904, 10.957], [9.644, 3.925, 5.731], [10.428, 0.563, 8.95], [0.39, 7.903, 14.671], [9.034, 10.426, 9.452], [4.219, 6.012, 6.868], [7.773, 5.666, 7.962], [6.551, 6.678, 5.943], [1.369, 2.115, 11.271], [6.705, 5.572, 10.294], [9.94, 3.785, 9.809], [0.819, 9.331, 6.775], [4.446, 4.128, 11.149], [2.749, 7.837, 8.29], [1.814, 3.294, 6.209], [7.787, 9.727, 11.557], [2.253, 1.088, 12.194], [2.763, 6.627, 15.3], [7.474, 7.064, 12.266], [2.009, 7.366, 11.536], [6.019, 4.172, 6.598], [0.948, 5.666, 8.548], [7.835, 0.398, 10.418], [6.406, 0.381, 9.663], [9.992, 1.498, 7.697], [9.692, 8.205, 12.381], [1.41, 1.772, 5.799], [3.747, 3.348, 9.941], [2.364, 9.515, 6.324], [7.235, 5.285, 6.453], [1.069, 7.314, 17.208], [2.197, 3.259, 10.488], [1.057, 6.49, 12.519], [9.218, 3.22, 11.167], [7.127, 5.534, 11.858], [4.112, 3.984, 8.515], [5.928, 7.349, 8.462], [10.37, 1.303, 6.115], [8.257, 7.639, 9.903], [9.31, 5.966, 14.057], [1.483, 3.366, 7.807], [8.855, 10.461, 17.229], [4.266, 10.056, 11.041], [8.284, 4.334, 11.93], [1.196, 7.56, 10.116], [8.346, 4.826, 5.336], [10.007, 1.801, 18.85], [3.38, 5.416, 22.854], [10.378, 0.165, 22.85], [8.632, 1.471, 21.033], [6.878, 7.943, 22.663], [5.19, 4.04, 20.792], [0.216, 4.572, 19.571], [3.554, 8.136, 20.425], [5.064, 6.77, 20.974], [1.666, 1.938, 20.855], [3.533, 6.923, 18.822], [10.379, 3.942, 24.239], [3.476, 9.682, 19.075], [8.627, 2.648, 24.61], [6.821, 6.598, 19.047], [1.629, 1.278, 23.133], [4.108, 2.014, 18.724], [5.128, 7.9, 24.619], [3.38, 3.94, 24.236], [6.956, 1.488, 18.994], [5.13, 1.278, 23.133], [8.76, 5.21, 17.289], [1.631, 7.233, 20.753], [6.599, 3.993, 18.747], [3.377, 2.689, 22.65], [8.707, 0.205, 19.34], [5.144, 1.441, 20.984], [1.633, 5.088, 24.67], [3.379, 0.162, 22.847], [8.629, 6.534, 23.15], [1.628, 2.648, 24.604], [9.988, 6.915, 19.003], [1.537, 5.935, 18.772], [8.629, 10.345, 24.667], [10.38, 5.418, 22.858], [6.88, 8.069, 20.506], [10.378, 9.198, 24.246], [5.291, 0.169, 19.226], [0.036, 9.675, 19.395], [5.129, 2.647, 24.605], [10.371, 2.693, 22.652], [8.575, 5.4, 19.204], [5.129, 5.087, 24.669], [10.186, 8.116, 20.561], [10.37, 7.945, 22.664], [8.626, 7.902, 24.625], [8.513, 9.281, 20.845], [6.878, 2.691, 22.651], [5.586, 0.511, 16.996], [8.628, 1.281, 23.136], [6.842, 2.836, 20.504], [5.131, 6.53, 23.147], [6.88, 3.94, 24.238], [6.936, 9.4, 18.888], [5.248, 9.281, 20.791], [8.497, 3.963, 20.639], [5.455, 2.867, 17.322], [3.379, 9.196, 24.242], [6.881, 5.416, 22.855], [1.63, 10.343, 24.664], [10.29, 2.842, 20.472], [5.128, 10.343, 24.665], [1.626, 7.902, 24.617], [8.631, 5.089, 24.671], [5.008, 5.419, 19.224], [3.501, 2.865, 20.513], [6.879, 9.196, 24.245], [1.842, 4.744, 17.186], [1.629, 6.531, 23.147], [6.88, 0.163, 22.85], [3.377, 7.941, 22.662], [8.564, 6.738, 21.051], [3.567, 4.58, 13.617], [4.672, 8.795, 15.81], [3.958, 2.878, 15.816], [2.966, 4.592, 19.708], [1.446, 3.519, 14.923], [7.509, 0.51, 16.067], [7.11, 9.388, 15.309], [4.04, 10.372, 13.647], [0.275, 10.484, 14.007], [6.824, 2.496, 15.882], [8.849, 7.642, 16.654], [2.126, 9.303, 15.811], [1.655, 0.547, 17.973], [0.04, 2.714, 12.058], [5.173, 2.305, 13.74], [9.361, 3.756, 15.43], [5.821, 5.297, 12.78], [4.651, 4.765, 17.311], [2.802, 4.448, 15.622]]}, "structure_after_r2SCAN": {"cell_angstrom": [10.5, 10.5, 30.0], "elements": "O Si Si Si O O O Si O O O Si Si O Si O Si Si Si O Si O O Si O O O Si Si O O O O O Si O O Si O O Si O O O O Si O O Si O O O O Si O Si O O O Si Si O O Si O O O O O O O O O O O O O O O Hf O O O Hf O O O Hf O O Hf O Hf O O O O Hf O O O Hf O O Hf O O Hf Hf Hf O O O Hf O Hf O O O O O Hf Hf Hf Hf O O O Hf Hf O O Hf O O O Hf Hf Hf O Hf O O O O Ba O O O Nb O O Ba O Ba O Ba O Ba Ba O O Nb", "tags": "0011110000011011100100011010011000111010011111001101010011111000110111101221211111121212122121112112222112212112212122121212211112221222112122211111111111111111111", "positions_angstrom": [[3.377, 3.662, 6.006], [4.443, 4.417, 6.99], [7.189, 6.6, 9.143], [3.226, 10.231, 12.312], [8.357, 1.383, 14.496], [2.202, 8.973, 12.089], [4.053, 10.207, 8.455], [3.452, 9.07, 7.452], [10.32, 10.194, 5.82], [0.429, 7.787, 7.103], [9.6, 4.135, 7.318], [1.464, 8.076, 15.641], [4.757, 0.376, 9.737], [0.727, 4.237, 5.363], [4.16, 5.359, 12.289], [4.245, 1.881, 9.917], [10.232, 7.154, 13.306], [1.226, 7.245, 8.452], [0.24, 4.218, 8.436], [3.428, 6.632, 11.522], [5.361, 7.169, 6.935], [0.87, 9.965, 8.275], [9.397, 2.346, 5.329], [8.252, 8.243, 11.39], [0.75, 1.186, 10.124], [4.699, 8.564, 6.548], [8.21, 1.949, 10.902], [9.644, 3.925, 5.731], [10.428, 0.563, 8.95], [0.228, 8.192, 14.486], [9.025, 10.45, 9.45], [4.219, 6.012, 6.868], [7.773, 5.666, 7.962], [6.551, 6.678, 5.943], [1.347, 2.157, 11.246], [6.693, 5.567, 10.27], [9.919, 3.809, 9.793], [0.819, 9.331, 6.775], [4.376, 4.177, 11.156], [2.749, 7.837, 8.29], [1.814, 3.294, 6.209], [7.672, 9.77, 11.48], [2.248, 1.166, 12.172], [2.555, 6.952, 15.206], [7.396, 7.133, 12.178], [1.981, 7.45, 11.495], [6.019, 4.172, 6.598], [0.948, 5.666, 8.548], [7.793, 0.452, 10.368], [6.375, 0.468, 9.59], [9.992, 1.498, 7.697], [9.644, 8.291, 12.202], [1.41, 1.772, 5.799], [3.71, 3.382, 9.947], [2.364, 9.515, 6.324], [7.235, 5.285, 6.453], [0.779, 7.659, 17.018], [2.144, 3.318, 10.452], [1.027, 6.601, 12.488], [9.181, 3.257, 11.153], [7.098, 5.575, 11.845], [4.112, 3.984, 8.515], [5.928, 7.349, 8.462], [10.37, 1.303, 6.115], [8.228, 7.671, 9.828], [9.254, 6.118, 13.944], [1.483, 3.366, 7.807], [8.629, 10.859, 17.046], [4.284, 10.122, 11.069], [8.265, 4.383, 11.904], [1.147, 7.606, 10.076], [8.346, 4.826, 5.336], [9.685, 2.329, 18.62], [3.063, 5.926, 22.652], [10.062, 0.676, 22.648], [8.328, 1.972, 20.814], [6.561, 8.454, 22.461], [4.882, 4.533, 20.603], [-0.117, 5.083, 19.417], [3.251, 8.598, 20.216], [4.75, 7.256, 20.756], [1.349, 2.44, 20.633], [3.261, 7.407, 18.582], [10.062, 4.452, 24.037], [3.215, 10.125, 18.821], [8.311, 3.159, 24.409], [6.493, 7.101, 18.829], [1.312, 1.789, 22.931], [3.797, 2.462, 18.574], [4.811, 8.411, 24.417], [3.063, 4.451, 24.034], [6.648, 1.988, 18.777], [4.814, 1.788, 22.931], [8.456, 5.66, 17.139], [1.33, 7.712, 20.531], [6.29, 4.489, 18.57], [3.061, 3.2, 22.448], [8.427, 0.693, 19.145], [4.849, 1.94, 20.799], [1.316, 5.599, 24.468], [3.062, 0.673, 22.645], [8.312, 7.044, 22.948], [1.311, 3.158, 24.402], [9.652, 7.443, 18.799], [1.233, 6.376, 18.6], [8.312, 10.855, 24.465], [10.063, 5.928, 22.656], [6.568, 8.561, 20.31], [10.061, 9.708, 24.044], [4.984, 0.647, 19.087], [-0.217, 10.222, 19.268], [4.812, 3.158, 24.403], [10.055, 3.204, 22.45], [8.255, 5.91, 19.052], [4.813, 5.598, 24.467], [9.886, 8.621, 20.361], [10.053, 8.455, 22.462], [8.309, 8.412, 24.423], [8.206, 9.779, 20.631], [6.561, 3.202, 22.449], [5.295, 0.961, 16.826], [8.312, 1.792, 22.934], [6.538, 3.33, 20.319], [4.814, 7.04, 22.945], [6.564, 4.451, 24.036], [6.615, 9.893, 18.702], [4.925, 9.77, 20.621], [8.182, 4.463, 20.464], [5.217, 3.245, 17.18], [3.062, 9.707, 24.04], [6.564, 5.927, 22.653], [1.313, 10.854, 24.462], [9.969, 3.332, 20.279], [4.811, 10.854, 24.463], [1.309, 8.412, 24.415], [8.314, 5.6, 24.469], [4.701, 5.882, 19.022], [3.194, 3.357, 20.334], [6.562, 9.706, 24.043], [1.51, 5.09, 17.062], [1.312, 7.041, 22.945], [6.563, 0.674, 22.648], [3.06, 8.452, 22.46], [8.24, 7.243, 20.847], [3.456, 4.823, 13.59], [4.414, 9.056, 16.109], [3.695, 3.143, 15.764], [2.668, 5.085, 19.526], [1.283, 3.762, 14.85], [7.222, 0.86, 15.924], [6.777, 9.712, 15.263], [3.961, 10.432, 13.675], [0.055, 10.811, 13.992], [6.602, 2.877, 15.756], [8.614, 8.005, 16.41], [1.874, 9.649, 15.693], [1.406, 1.089, 17.812], [0.003, 2.724, 12.024], [4.879, 2.421, 13.755], [9.222, 4.027, 15.536], [5.774, 5.356, 12.737], [4.311, 5.15, 17.1], [2.595, 4.77, 15.576]]}, "run_times": ["melt and quench of 2 cells with the learned potential PET-MAD, 64 runs (163 atoms): 2,901 to 10,385 s each on 4 vCPUs (AMD EPYC, Intel Xeon).", "r²SCAN relaxation, 127 runs (163 atoms): 127 to 1,508 s each on 16 vCPUs (AMD EPYC, Intel Xeon).", "HSE06 single point, 4 runs (163 atoms): 476 to 915 s each on 16 vCPUs (AMD EPYC, Intel Xeon)."]}